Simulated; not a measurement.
{"formula": "Rb2K2ZnSb2", "space_group": "R-3m", "property": "band gap under pressure", "method": {"name": "r²SCAN+rVV10, from cells of slightly less and more volume with the shape and atoms relaxed, at 0 K", "program": "dft", "known_error": "In our tests of r²SCAN on nine mostly stiff crystals without moments, the gap's dE/d ln V was on average 1.0 eV from the measured one and its dE/dP 7 meV per GPa, though a soft crystal's error per GPa can be many times that."}, "notes": ["The slopes leave out spin–orbit coupling, which can change them.", "The remaining notes are on the crystal's structure and ground state.", "The gap in r²SCAN+rVV10 is typically 20 to 30% too narrow, by our tests."], "values": {"gap_slope_with_pressure_meV_per_GPa": 183, "gap_slope_with_log_volume_eV": -2.47, "least_direct_gap_slope_with_log_volume_eV": -2.58, "hydrostatic_bulk_modulus_GPa": 13.5}, "structure": {"cell": {"a": 6.101, "c": 28.515}, "sites": [["Rb", "6c", 0, 0, 0.3769], ["K", "6c", 0, 0, 0.2087], ["Zn", "3a", 0, 0, 0], ["Sb", "6c", 0, 0, 0.0866]], "relaxed_in": "r²SCAN+rVV10", "starting_structure": "a calculated one from the Open Quantum Materials Database"}, "ground_state": {"method": "r²SCAN+rVV10", "program": "dft", "energy_above_hull_meV_per_atom": 21, "band_gap_eV": 1.26, "band_gap_with_spin_orbit_eV": 1.2, "magnetic_order": "none"}, "notes_on_the_results": {"notes": ["With 2% less and more volume (steps of 0.02 in ln V), and the shape and atoms relaxed, the pressure changes by +0.28 and −0.26 GPa, which is a bulk modulus of 13.5 GPa. Each 1% of volume changes a by 0.37% and c by 0.27%.", "The r²SCAN+rVV10 gap changes by +50 meV when squeezed and by −49 meV when stretched, so dE/d ln V is −2.47 eV and dE/dP is 182.6 meV per GPa.", "The least direct gap changes by +52 meV when squeezed and by −51 meV when stretched, so its dE/d ln V is −2.58 eV and its dE/dP is 191.1 meV per GPa."]}, "run_times": {"this_property": ["r²SCAN+rVV10 relaxation in a fixed cell, 5 runs (7 atoms, 196 k-points): from 3 s (1 step) to 14 s (4 steps) on 16 vCPUs, summing to 43 s.", "r²SCAN+rVV10 single point with band energies, 3 runs (7 atoms, 32 k-points, bands at 21 k-points): 9 to 10 s each on 4 vCPUs (Intel Xeon), summing to 28 s.", "Together these used 13 vCPU-minutes."]}}